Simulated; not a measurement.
{"formula": "Ga6Al5", "space_group": "C2/m", "property": "orbital make-up of the electronic states", "method": {"name": "r²SCAN, with Löwdin's projections of the states", "program": "our DFT code", "known_error": "In our tests on 61 crystals, our DFT code and VASP agreed within 0.05 eV on a centre and 1 point on a share nine times in ten, but another choice of orbitals often changes a share by 10 to 60% of itself, and typically moves a centre by 0.1 eV, or by 0.3 for an early metal's d and 0.7 for a metal's p."}, "notes": ["Our DFT code projects the states on free atoms' orbitals, made orthogonal by Löwdin's method, and our own script averages over energy, so counts and shares are approximate.", "A shell's centre is the mean energy of the middle 80% of its filled states, over all its element's atoms, and its marks are the means around their 10% and 90% points. Its count includes its share of the bonds, so a formally empty shell has one too.", "Energies are from the Fermi level, and states are counted down to −17 eV. A shell may have gaps between its marks, so its centre is a mean and needn't be a level. Weight in a distant band can pull a mark far out, and the centre too.", "Densities of states are of both spins, and are converged to about 5%, except beside narrow peaks and in dips. Those at the Fermi level are averaged over about 0.1 eV, so beside a steep edge they take in its tail.", "The rest of the states lies in shells that aren't named, such as most elements' outer s, or in no orbital, as between the atoms."], "values": {"filled_shells": {"Ga 4s": {"electrons_per_atom": 1.2, "centre_eV": -5.65, "lower_mark_eV": -10.1, "upper_mark_eV": -1.2}, "Ga 4p": {"electrons_per_atom": 1.9, "centre_eV": -4.06, "lower_mark_eV": -9.0, "upper_mark_eV": -0.7}, "Al 3p": {"electrons_per_atom": 1.9, "centre_eV": -4.64, "lower_mark_eV": -9.5, "upper_mark_eV": -0.9}}, "states_at_the_fermi_level_per_eV_per_atom": 0.36, "mean_states_per_eV_per_atom_in_ranges_from_the_fermi_level": {"−1.5 to 0 eV": 0.35, "−0.3 to 0 eV": 0.35, "0 to 0.3 eV": 0.37, "0 to 1.5 eV": 0.38}, "shares_at_the_fermi_level_percent": {"Ga 4p": 41, "Al 3p": 26, "Ga 4s": 15, "the rest": 19}, "states_at_the_fermi_level_per_eV_per_atom_of_its_element": {"Ga 4s": 0.096, "Ga 4p": 0.27, "Al 3p": 0.2}}, "structure": {"cell": {"a": 8.122, "b": 9.825, "c": 4.998, "beta": 104.73}, "sites": [["Ga", "4i", 0.2881, 0, 0.788], ["Ga", "8j", 0.2145, 0.359, 0.6925], ["Al", "2a", 0, 0, 0], ["Al", "4g", 0, 0.2905, 0], ["Al", "4h", 0, 0.1486, 0.5]], "relaxed_in": "r²SCAN", "starting_structure": "a calculated one from the Alexandria database"}, "ground_state": {"method": "r²SCAN", "program": "our DFT code", "energy_above_hull_meV_per_atom": 100, "magnetic_order": "none"}, "notes_on_the_results": {"notes": ["Within 1.5 eV of the Fermi level the density of states, per eV and atom and averaged over about 0.1 eV, is highest (0.39) at the upper end of that range. Within 1.5 eV of the Fermi level it is lowest (0.33) at the lower end of that range."]}, "run_times": {"this_property": ["Our DFT code, r²SCAN single point with density of states (11 atoms, 288 k-points, 1,694-point k-mesh for the density of states): 33 s on 16 vCPUs (AMD EPYC)."]}}